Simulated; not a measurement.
{"formula": "Ag7AsS6", "space_group": "P2_13", "property": "pair of antisites", "of": {"defect": "Ag and As on each other's sites", "charge": 0}, "method": {"name": "r²SCAN supercell, relaxed in a fixed cell", "program": "dft", "known_error": "It wasn't checked against measurement; in seven tests a larger cell changed it by up to 0.34 eV, and may change it by more where the two atoms aren't neighbours or leave their sites."}, "notes": ["Only the neutral defect was calculated, though in a crystal with a gap a charged one may cost less.", "An element's sites are numbered in the order in which the structure lists them.", "The remaining notes are on the crystal's structure and ground state.", "r²SCAN puts Cu's and Ag's filled d levels too high, so such a compound's gap is typically 0.6 to 1.1 eV too narrow, and can close."], "structure": {"cell": {"a": 10.512}, "sites": [["Ag", "4a", 0.3491, 0.3491, 0.3491], ["Ag", "12b", 0.013, 0.2793, 0.0096], ["Ag", "12b", 0.074, 0.8993, 0.7356], ["As", "4a", 0.748, 0.748, 0.748], ["S", "4a", 0.2171, 0.2171, 0.2171], ["S", "4a", 0.4818, 0.4818, 0.4818], ["S", "4a", 0.869, 0.869, 0.869], ["S", "12b", 0.1298, 0.1216, 0.8632]], "relaxed_in": "r²SCAN", "starting_structure": "a measured one from the Crystallography Open Database"}, "values": {"energy_to_exchange_two_nearby_atoms_eV": null}, "ground_state": {"method": "r²SCAN", "program": "dft", "energy_above_hull_meV_per_atom": 0, "magnetic_order": "none"}, "notes_on_the_results": {"notes": ["Its energy isn't settled. It moves atoms over 5.1 Å away by up to 0.6 Å, so the whole supercell is changing its structure. In a supercell of 112 atoms that repeats every 14.9 Å, the calculation gave 2.43 eV for the exchange of Ag2–As (3.73 Å). A lone swap's energy in this crystal may be very different, so nothing here counts as a value. A learned potential (PET-OMat) gave DFT its first guess."]}, "run_times": {"this_property": ["The learned potential PET-OMat, relaxations of a supercell with an antisite pair (112 atoms, 5 defect positions): 3.5 min on 16 vCPUs (AMD EPYC).", "r²SCAN relaxation in a fixed cell, 11 runs (112 atoms, 2×2×2 k-mesh): from 61 min (11 steps) to 3.6 h (24 steps) on 16 vCPUs, summing to 21 h.", "r²SCAN single point, 24 runs (112 atoms): from 8.5 min (16 k-points) to 3.2 h (2×2×2 k-mesh, spin-polarised) on 16 vCPUs, summing to 40 h.", "r²SCAN single point (56 atoms, 16 k-points): 4.3 min on 4 vCPUs (Intel Xeon).", "Together these used 985 vCPU-hours.", "Its runs, timed or not, include those on the perfect crystal."]}}